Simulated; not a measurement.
{"material": "amorphous Si₇₀Al₁₃Zr₉Y₈ oxynitride with 38% N", "nominal_atomic_percent": {"Al": 5.01, "N": 23.34, "O": 38.08, "Si": 27.0, "Y": 3.09, "Zr": 3.47}, "how_its_cells_were_made": "The learned potential PET-MAD-S 1.6 cooled 6 melts of about 100 atoms (starting temperature 3800 to 4400 K) at 84 to 96 K/ps, with its pressure corrected to DFT's, to 45% of their starting temperature, and then to 300 K in a few ps. VASP, in r²SCAN+rVV10 without spin, then relaxed each glass's atoms and volume at 0 K. Springs kept the hot anions from pairing. So fast a quench leaves more disorder than a real glass has, and the composition may really crystallise or unmix.", "cell": "Number 4 of 6. One cell's values scatter about the glass's.", "atoms_in_the_cell": {"Al": 5, "N": 24, "O": 38, "Si": 27, "Y": 3, "Zr": 4}, "structure": {"method": "A learned potential's quench, last relaxed in r²SCAN+rVV10 by our DFT code.", "cubic_cell_side_angstrom": 10.701, "positions_angstrom": {"Al": [[6.24, 0.32, 9.84], [7.26, 7.15, 2.23], [5.17, 9.57, 1.4], [1.91, 1.77, 2.04], [3.9, 7.47, 2.69]], "N": [[10.49, 4.68, 2.44], [8.28, 6.26, 3.41], [9.0, 8.9, 9.57], [8.45, 3.96, 7.5], [0.45, 2.09, 3.11], [0.33, 4.42, 7.02], [5.37, 3.63, 0.64], [4.81, 0.56, 0.36], [5.74, 8.11, 2.9], [6.86, 9.45, 0.14], [7.37, 1.87, 2.23], [4.14, 4.44, 5.39], [3.53, 9.03, 7.44], [9.39, 3.76, 4.74], [1.49, 8.47, 9.48], [5.43, 9.79, 5.35], [6.22, 9.83, 8.32], [6.92, 2.01, 9.52], [2.77, 0.46, 8.88], [0.47, 9.93, 7.77], [4.05, 2.54, 9.22], [3.62, 8.49, 1.08], [6.05, 4.49, 8.7], [0.36, 1.58, 5.98]], "O": [[9.06, 6.12, 6.07], [8.96, 0.94, 7.76], [2.09, 6.53, 2.72], [4.4, 5.8, 2.13], [2.18, 1.99, 0.25], [4.45, 6.33, 7.69], [0.57, 10.27, 4.11], [4.66, 6.09, 10.32], [2.09, 6.49, 6.78], [7.56, 8.16, 5.19], [10.5, 7.03, 8.08], [6.32, 3.04, 6.24], [9.07, 0.81, 4.12], [4.13, 7.13, 5.37], [5.91, 3.82, 3.53], [2.97, 0.25, 4.88], [4.82, 0.03, 2.85], [6.7, 7.19, 8.98], [1.81, 4.41, 0.62], [5.0, 1.81, 4.48], [10.17, 7.73, 4.34], [0.29, 1.95, 8.64], [7.34, 9.99, 3.28], [2.13, 0.11, 1.74], [1.76, 5.34, 9.01], [1.81, 8.57, 5.61], [2.48, 2.74, 7.18], [8.7, 8.01, 1.53], [6.85, 5.8, 1.17], [3.3, 2.66, 2.6], [2.77, 8.91, 3.35], [6.4, 5.6, 6.3], [4.6, 0.85, 6.99], [1.4, 3.83, 4.75], [9.07, 10.6, 1.41], [0.01, 6.26, 0.45], [10.28, 3.66, 10.38], [0.86, 8.5, 1.53]], "Si": [[7.19, 8.73, 9.22], [0.2, 4.7, 0.81], [0.92, 5.91, 7.71], [5.34, 3.32, 4.99], [8.74, 7.07, 4.8], [5.65, 3.16, 9.72], [5.05, 9.93, 7.08], [4.55, 0.25, 4.45], [2.14, 9.63, 8.42], [4.76, 5.8, 6.14], [9.45, 4.55, 6.24], [6.5, 8.97, 4.24], [1.99, 9.7, 4.54], [1.16, 3.11, 6.23], [10.55, 0.78, 7.48], [5.5, 6.09, 8.91], [0.02, 3.61, 3.73], [5.34, 5.27, 0.93], [6.83, 4.26, 7.2], [2.26, 9.26, 1.75], [10.59, 8.55, 8.78], [10.63, 1.03, 4.35], [8.57, 9.3, 0.55], [8.24, 0.53, 2.74], [3.52, 1.64, 7.87], [2.97, 7.79, 6.39], [3.47, 1.19, 10.28]], "Y": [[2.24, 6.81, 0.11], [7.99, 4.13, 2.89], [2.99, 4.63, 3.38]], "Zr": [[8.83, 2.54, 8.93], [5.38, 2.06, 2.16], [10.52, 7.02, 2.52], [1.58, 3.35, 9.48]]}}, "density": {"method": "The volume that VASP's r²SCAN+rVV10 gave after the learned potential's quench.", "known_error": "It was 4% from the measured density (root mean square) in 45 oxide glasses and dense films.", "g_per_cm3": 3.35}, "thermal_conductivity": {"method": "Calculated by the harmonic theory of Allen and Feldman, in r²SCAN+rVV10 without spin, by our plane-wave PAW DFT code. That relaxed the cell's atoms again at its volume, to 0.003 eV/Å, and found its force constants by perturbation theory, at 500 eV and Γ. They were interpolated to 4×4×4 wavevectors, with the long-ranged forces of the Born charges. A mode's diffusivity sums its couplings to the others by the heat flux, and we gave that sum's delta function a Gaussian's standard deviation of 1.5 meV, which is four spacings of the lower half of the modes. The modes have Bose–Einstein statistics, and the structure is frozen at every temperature. Anharmonicity, the long free paths of sound waves, any electrons' heat and a film's interfaces are left out.", "known_error": "It usually reads low, and it failed its check on films. For about 55 bulk oxide glasses at room temperature, it gave a median 0.8 of the measured value, and 0.65 to 1.1 for eight in ten. About a quarter of those were measured as diffusivities, which we multiplied by our own heat capacities. For 19 oxide and nitride films the median was 0.8 too, but that range was 0.5 to 1.6, and it predicted the changes between one laboratory's films no better than assuming none. In–Zn and In–Ga–Zn oxides read 0.45 to 0.75, and no oxide of Hf or Zr could be checked. Other temperatures are nearly unchecked, and the cold values can be much lower still, as Si₃N₄'s was at 100 K.", "at_300_k_w_per_m_k": 0.987, "along_x_y_and_z_at_300_k_w_per_m_k": [0.908, 1.09, 0.968], "by_temperature_w_per_m_k": {"100 K": 0.422, "150 K": 0.631, "200 K": 0.786, "250 K": 0.901, "300 K": 0.987, "400 K": 1.1, "500 K": 1.17, "600 K": 1.22}}, "dielectric_response": {"method": "Perturbation theory in r²SCAN+rVV10 by our DFT code, on a shifted 2×2×2 mesh, with the ions' part from the harmonic modes at Γ. One soft mode can dominate that part in a cell.", "known_error": "These weren't themselves checked against measurements. In 356 oxide cells both constants were a median 2% above those of a method in VASP, whose static constant erred by about 25% against measured oxides. That one was 1.6 to 1.8 times too high for five of nine films with much La or Zr, and only 0.4 to 0.6 of the four highest measured constants, those of Nb₂O₅, SrTa₂O₆, LaLuO₃ and a bismuth borate.", "electronic_dielectric_constant": 3.45, "static_dielectric_constant": 9.39, "mean_born_charges_e": {"Al": 2.8, "N": -2.34, "O": -1.97, "Si": 3.27, "Y": 3.72, "Zr": 4.47}}, "run_times": ["r²SCAN+rVV10 relaxation, perturbation theory with a field and Allen–Feldman sums in our DFT code (101 atoms): 448 s on 16 vCPUs (AMD EPYC)."]}